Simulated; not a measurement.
{"formula": "Pt2RhSb", "space_group": "Cmmm", "property": "plasma frequency and Fermi velocity", "method": {"name": "r²SCAN", "program": "The DFT code and BoltzTraP2 26.3.1", "known_error": "In our tests on 28 metals, its plasma frequencies missed the measured ones by 13% in the median and were mostly too high, most of all in the magnets Fe and FeSn, at 1.7 and 2.6 times the measured."}, "notes": ["BoltzTraP2 interpolated the bands from 490 irreducible k-points. The sums over the Fermi surface are at 300 K, without spin–orbit coupling. The plasma frequency is Drude's, unscreened. All electrons are taken to have one mean free path λ, which isn't calculated. Correlations that make electrons heavier are left out."], "caution": "The crystal's structure or ground state is in some doubt; see the notes after the results.", "structure": {"cell": {"a": 5.401, "b": 6.504, "c": 3.729}, "sites": [["Pt", "4e", 0.25, 0.25, 0], ["Rh", "2c", 0.5, 0, 0.5], ["Sb", "2d", 0, 0, 0.5]], "relaxed_in": "r²SCAN", "starting_structure": "a calculated one from the Alexandria database"}, "values": {"plasma_frequency_eV": 3.42, "rms_fermi_velocity_1e5_m_per_s": 4.83, "resistivity_times_mean_free_path_1e-16_ohm_m2": 21.7, "lowest_plasma_frequency_eV": 2.71, "highest_plasma_frequency_eV": 4.05, "resistivity_times_mean_free_path_along_best_axis_1e-16_ohm_m2": 17.3, "resistivity_times_mean_free_path_along_worst_axis_1e-16_ohm_m2": 31.2}, "ground_state": {"method": "r²SCAN", "program": "dft", "energy_above_hull_meV_per_atom": 83, "magnetic_order": "none"}, "notes_on_the_results": {"notes": ["The plasma frequency is 4.05 eV along b, 3.36 along c and 2.71 along a, with a root mean square of 3.42. On their own k-mesh, these sums have 0.31 states per eV and atom at the Fermi level.", "The resistivity times λ is 17.3 × 10⁻¹⁶ Ω m² along b, 20.5 along c and 31.2 along a, with a harmonic mean of 21.7.", "The remaining notes are on the crystal's structure and ground state.", "Started from a learned potential's guess instead, DFT relaxes the crystal into another form, with space group P4/mmm and 16.06 Å³ per atom, which is 19 meV per atom lower, and which the energy above the hull doesn't count."]}, "run_times": {"this_property": ["r²SCAN single point with band energies, 3 runs (4 atoms, 672 k-points): from 8 s (bands at 320 k-points) to 14 s (bands at 490 k-points) on 4 vCPUs, summing to 32 s.", "BoltzTraP2, band interpolation and Boltzmann transport, 2 runs (4 atoms, 4 bands): 4 s (200 irreducible k-points) and 5 s (490 irreducible k-points) on 4 vCPUs.", "Together these used 2.7 vCPU-minutes."]}}